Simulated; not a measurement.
{"formula": "InGa12Al6", "space_group": "R-3m", "property": "relaxed structure and formation energy", "method": {"name": "r²SCAN", "program": "dft", "known_error": "On alloys and other crystals with few anions or none in our tests, it missed measured formation enthalpies by 0.05 eV per atom and volumes by 1.5% on average. Its competing phases and elements may have used any of our builds. Put on one zero, their energies agreed within 0.13 meV per atom in nine of ten, but about one magnetic run in fifty ended in another state."}, "notes": ["A learned potential took the relaxation's first steps, and DFT finished it. No distortion of lower symmetry was looked for, except any that an order of spins or orbitals brings, so the crystal may be unstable against one.", "The hull is built from a list of measured and predicted phases of these elements, in the same method. Most of those were relaxed by a learned potential and then loosely by DFT, which in a few left the potential's cell as it was.", "The states at the Fermi level are averaged over about 0.1 eV.", "A label such as Ga1 counts that element's sites, in the structure's order.", "The formation energy is relative to tetragonal In, α-Ga and fcc Al.", "Our list of phases has no other structure of this formula, so none was compared."], "structure": {"cell": {"a": 12.099, "c": 8.332}, "sites": [["In", "3a", 0, 0, 0], ["Ga", "18g", 0.3859, 0, 0.5], ["Ga", "18h", 0.0864, 0.9136, 0.2626], ["Al", "18h", 0.1284, 0.8716, 0.5682]], "relaxed_in": "r²SCAN", "before_relaxation": {"source": "a calculated one from the Alexandria database", "space_group": "R-3m", "cell": {"a": 12.287, "c": 8.411}, "sites": [["In", "3a", 0, 0, 0], ["Ga", "18g", 0.3859, 0, 0.5], ["Ga", "18h", 0.0871, 0.9129, 0.2623], ["Al", "18h", 0.1283, 0.8717, 0.5672]]}}, "values": {"formation_energy_eV_per_atom": 0.082, "energy_above_hull_meV_per_atom": 82, "cohesive_energy_eV_per_atom": 2.97, "band_gap_eV": 0.0, "states_at_fermi_level_per_eV_per_atom": 0.34, "unenhanced_sommerfeld_coefficient_mJ_per_K2_per_mol_of_atoms": 0.81, "density_g_per_cm3": 5.25, "volume_Å3_per_atom": 18.53, "magnetic_order": "none", "dimensions_of_bonding": 3, "is_polar": false, "nearest_neighbours_Å": {"Ga–Al": 2.69, "Ga–Ga": 2.71, "In–Ga": 2.84}, "neighbours": {"In": "6 Ga at 2.84 Å", "Ga1": "5 Ga (2 at 2.71, 1 at 2.76 and 2 at 2.99 Å) and 4 Al (2 at 2.73 and 2 at 2.76 Å)", "Ga2": "4 Al (1 at 2.69, 2 at 2.76 and 1 at 2.84 Å), 4 Ga (2 at 2.71 and 2 at 3.13 Å) and 1 In at 2.84 Å", "Al": "8 Ga at 2.69 to 2.84 Å and 2 Al at 2.92 Å"}, "lowest_mixture_of_other_formulas": [{"formula": "Ga", "share_of_atoms": 0.632}, {"formula": "Al", "share_of_atoms": 0.316}, {"formula": "In", "share_of_atoms": 0.053}], "energy_above_that_mixture_meV_per_atom": 82}, "notes_on_the_results": {"notes": ["No moments survive from a start with parallel spins."]}, "run_times": {"relaxation_and_ground_state": ["The learned potential PET-MAD, first guess at the structure, which DFT may not use (19 atoms): 24 s on 4 vCPUs (AMD EPYC).", "r²SCAN single point, 2 runs (19 atoms): 17 s (5×5×5 k-mesh, light settings) and 22 s (3×3×3 k-mesh, spin-polarised) on 4 vCPUs (Intel Xeon).", "r²SCAN single point, 2 runs (19 atoms): 13 s (5×5×5 k-mesh, spin-polarised, light settings) and 14 s (256 k-points) on 16 vCPUs (Intel Xeon).", "r²SCAN relaxation, 2 runs (19 atoms): 22 s (256 k-points, 5 steps) and 35 s (5×5×5 k-mesh, 8 steps) on 16 vCPUs (Intel Xeon).", "r²SCAN single point with band energies (19 atoms, 175 k-points, bands at 103 k-points): 40 s on 16 vCPUs (Intel Xeon).", "Together these used 37 vCPU-minutes."]}}